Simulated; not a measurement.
{"formula": "Mg2Co3Si", "space_group": "R-3m", "property": "relaxed structure and formation energy", "method": {"name": "r²SCAN", "program": "dft", "known_error": "On magnetic metals in our tests, it missed measured formation enthalpies by 0.08 eV per atom and volumes by 2% on average. Its competing phases and elements may have used one too. Put on one zero, their energies agreed within 0.13 meV per atom in nine of ten, but about one magnetic run in fifty ended in another state."}, "notes": ["A learned potential took the relaxation's first steps, and DFT finished it. No distortion of lower symmetry was looked for, except any that an order of spins or orbitals brings, so the crystal may be unstable against one.", "The hull is built from a list of measured and predicted phases of these elements, in the same method. Most of those were relaxed by a learned potential and then loosely by DFT, which in a few left the potential's cell as it was.", "In our tests the cohesive energies of 22 transition metals missed by 0.4 eV per atom on average, and a compound carries its elements' errors in proportion.", "The states at the Fermi level are averaged over about 0.1 eV.", "The formation energy is relative to hcp Mg, ferromagnetic fcc Co (lower in r²SCAN than its usual form) and diamond Si.", "Our list of phases has no other structure of this formula, so none was compared.", "r²SCAN puts the magnetic metals Cr, Fe and Co too low in energy beside many of their compounds, so one that has been made can seem unstable, most of all where that element is among its competing phases. In our tests, the formation energies of CoSb, Co₂P, Zr₂Co, HfCo₂, FeGe, FeSi and Cr₃Si lay about 0.1 to 0.2 eV per atom above measured ones, but those of Pt's alloys with Cr or Fe (CrPt₃, FePt, FePt₃ and Fe₃Pt) lay about as far below.", "r²SCAN can give a metal moments that are too large, or that the real one lacks, and can choose the wrong order."], "caution": "Some of these results are doubtful; see the notes after them.", "values": {"formation_energy_eV_per_atom": -0.199, "energy_above_hull_meV_per_atom": 0, "cohesive_energy_eV_per_atom": 3.91, "band_gap_eV": 0.0, "states_at_fermi_level_per_eV_per_atom": 0.56, "unenhanced_sommerfeld_coefficient_mJ_per_K2_per_mol_of_atoms": 1.31, "density_g_per_cm3": 5.3, "volume_Å3_per_atom": 13.24, "magnetic_order": "antiferromagnetic", "kind_of_order_is_decided_in_this_method": false, "net_moment_μB_per_formula_unit": 0.0, "dimensions_of_bonding": 3, "is_polar": false, "nearest_neighbours_Å": {"Co–Si": 2.39, "Mg–Co": 2.81}, "neighbours": {"Mg": "9 Co (3 at 2.81 and 6 at 2.82 Å), 4 Mg (1 at 2.83 and 3 at 3.00 Å) and 3 Si at 2.86 Å", "Co": "2 Si at 2.39 Å, 4 Co at 2.44 Å and 6 Mg (2 at 2.81 and 4 at 2.82 Å)", "Si": "6 Co at 2.39 Å and 6 Mg at 2.86 Å [icosahedron]"}, "lowest_mixture_of_other_formulas": [{"formula": "Mg6Co16Si7", "space_group": "Fm-3m", "share_of_atoms": 0.691, "formation_energy_eV_per_atom": -0.249, "structure_is_by_analogy": true}, {"formula": "Mg", "share_of_atoms": 0.191}, {"formula": "Co", "share_of_atoms": 0.119}], "energy_above_that_mixture_meV_per_atom": -27}, "structure": {"cell": {"a": 4.882, "c": 11.549}, "sites": [["Mg", "6c", 0, 0, 0.3775], ["Co", "9d", 0.5, 0, 0.5], ["Si", "3a", 0, 0, 0]], "relaxed_in": "r²SCAN", "before_relaxation": {"source": "a calculated one, made by putting other elements into a structure from the Materials Project or the Crystallography Open Database and relaxing it with the learned potential PET-OMat", "space_group": "R-3m", "cell": {"a": 4.936, "c": 11.268}, "sites": [["Mg", "6c", 0, 0, 0.3761], ["Co", "9d", 0.5, 0, 0.5], ["Si", "3a", 0, 0, 0]]}}, "notes_on_the_results": {"notes": ["The relaxed crystal is itself among the listed phases, one built by analogy with a form of Mg₂Ni₃Si.", "The magnetic order is undecided, since the lowest states are too close to rank with confidence."]}, "run_times": {"relaxation_and_ground_state": ["The learned potential PET-OMat, first guess at the structure, which DFT may not use (6 atoms): 6 s on 4 vCPUs (Intel Xeon).", "r²SCAN single point, 6 runs: from 6 s (6 atoms, 8×8×8 k-mesh, light settings) to 21 s (6 atoms, 8×8×8 k-mesh, spin-polarised, light settings) on 4 vCPUs, summing to 82 s.", "r²SCAN single point, 8 runs (spin-polarised): from 5 s (6 atoms, 11×11×11 k-mesh) to 16 s (12 atoms, 256 k-points, light settings) on 16 vCPUs (AMD EPYC), summing to 88 s.", "r²SCAN relaxation, 2 runs (6 atoms, 8×8×8 k-mesh, spin-polarised, 6 steps): 6 to 20 s each on 16 vCPUs (AMD EPYC).", "r²SCAN relaxation, 2 runs (spin-polarised): 27 s (12 atoms, 675 k-points, 4 steps) and 47 s (6 atoms, 11×11×11 k-mesh, 5 steps) on 4 vCPUs (Intel Xeon).", "r²SCAN single point with band energies (12 atoms, 675 k-points, bands at 154 k-points, spin-polarised): 87 s on 4 vCPUs (Intel Xeon Platinum 8488C).", "Together these used 47 vCPU-minutes."]}}